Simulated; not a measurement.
{"formula": "Ti2S", "space_group": "Pnnm", "property": "phonon-limited electrical resistivity", "method": {"name": "Harmonic phonons and their coupling to the electrons by linear response in PBEsol, without spin–orbit coupling, and then the Boltzmann equation, whose result our own script scales to the converged plasma energy", "program": "dft", "known_error": "In our tests on 16 compounds, which were without spin–orbit coupling, it gave 0.45 to 1.6 times the measured resistivities, and typically 0.75 times."}, "notes": ["The mesh of phonons stands for a supercell 11 Å wide. The electrons' smearing of 0.4 eV, with which the phonons were calculated, can hide a weak charge-density wave. For the sums over the Fermi surface, the phonons and their coupling were interpolated onto a much denser mesh.", "The resistivity that is given without an axis is the inverse of the conductivity's mean over directions, the mean free path is a mean too, and the plasma energy a root mean square.", "In our tests on 19 superconductors, which were without spin–orbit coupling, λ in PBEsol missed the value inferred from experiment by a factor of 1.4 on average.", "It's in PBEsol since the DFT code's linear response in r²SCAN, as we've set it up, could have outlasted the time that we give a run."], "caution": "Some of these results are doubtful; see the notes after them.", "structure": {"cell": {"a": 11.334, "b": 13.992, "c": 3.315}, "sites": [["Ti", "4g", 0.0301, 0.1105, 0], ["Ti", "4g", 0.0893, 0.5793, 0], ["Ti", "4g", 0.3103, 0.7086, 0], ["Ti", "4g", 0.3473, 0.48, 0], ["Ti", "4g", 0.3813, 0.9224, 0], ["Ti", "4g", 0.4113, 0.2433, 0], ["S", "4g", 0.0663, 0.2939, 0], ["S", "4g", 0.1857, 0.8509, 0], ["S", "4g", 0.2541, 0.0889, 0]], "relaxed_in": "r²SCAN", "starting_structure": "a measured one from the Crystallography Open Database"}, "values": {"resistivity_300K_microohm_cm": 84, "resistivity_by_axis_300K_microohm_cm": {"a": 110, "b": 98, "c": 60}, "resistivity_rise_300K_percent_per_K": 0.4, "resistivity_77K_microohm_cm": 7.5, "resistivity_of_8nm_wire_along_best_of_three_axes_300K_microohm_cm": 77, "current_weighted_mean_free_path_300K_nm": 2.9, "drude_lifetime_300K_fs": 12, "electronic_thermal_conductivity_by_wiedemann_franz_300K_W_per_m_K": 8.7, "plasma_energy_eV": 2.2, "plasma_energy_by_axis_eV": {"a": 1.9, "b": 2.0, "c": 2.6}, "root_mean_square_fermi_speed_1e6_m_per_s": 0.2, "states_of_both_spins_at_fermi_level_per_eV_per_atom": 0.65, "electron_phonon_coupling_lambda": 0.35, "transport_electron_phonon_coupling": 0.35, "phonon_energy_below_which_half_of_the_transport_coupling_lies_meV": 27, "phonon_energy_below_which_half_of_the_resistivity_at_77K_lies_meV": 22}, "measured": ["Measured: resistivity 300 μΩ cm (293 K)."], "ground_state": {"method": "r²SCAN", "program": "dft", "energy_above_hull_meV_per_atom": 0, "magnetic_order": "none"}, "notes_on_the_results": {"notes": ["The values aren't for the structure given, but for the one to which it relaxes again in PBEsol, where its volume is 3.0% smaller.", "In μΩ cm, the resistivity is 1207 times the transport coupling, λ_tr, over the square of the plasma energy in eV, times 0.90 for how fully 300 K excites the phonons, and times 1.06 for the rest: the current favours the states that scatter least, and the bands change within kT of the Fermi level. The rise with temperature and the value at 77 K are by Ziman's formula, which at 77 K lay 10 to 80% above the full Boltzmann equation in our tests.", "The mean free path is so short that a real crystal's resistivity would begin to saturate, below the value given. The wire is a square one along c, the best of three directions at right angles, whose walls scatter every electron diffusely. Wires in other directions may differ: in our two tests on cubic metals, they gave up to 7% more in NiAl, and about twice as much in ReO₃.", "The mean free path isn't scaled to the converged plasma energy, and its convergence with the mesh for the Fermi surface wasn't checked. With an eighth of the points on the mesh for the Fermi surface, the resistivity comes out within 1%, and the wire's differs by 1%. The density of states on the mesh for the Fermi surface is 3% below the converged one, so λ is probably about as much too low. The figure that is given for the states at the Fermi level is the converged one, and not the mesh's. The phonons' own mesh wasn't refined. At q = (0, 0.5, 0), q = (0, 0.5, 0.5), q = (0.5, 0, 0), q = (0.5, 0, 0.5), q = (0.5, 0.5, 0) and q = (0.5, 0.5, 0.5) in the reciprocal axes of the cell that is given, where a distortion would double the primitive cell, the phonons are merely interpolated, so an instability there could be missed.", "The remaining notes are on the crystal's structure and ground state.", "Learned potentials relaxed some other structures of this formula and put them higher, and DFT didn't calculate them, so one may still be lower."]}, "run_times": {"this_property": ["PBEsol single point (36 atoms, 16 k-points): 20 s on 4 vCPUs (Intel Xeon).", "PBEsol single point (36 atoms, 192 k-points): 15 s on 16 vCPUs (AMD EPYC).", "PBEsol relaxation (36 atoms, 84 k-points, 6 steps): 19 s on 16 vCPUs (AMD EPYC).", "PBEsol DFPT electron–phonon coupling with its ground state, Boltzmann resistivity and Eliashberg equations (36 atoms, 108 k-points, 4-point q-mesh, 2,048-point fine k- and q-mesh): 3.1 h on 60 vCPUs (Intel Xeon).", "Together these used 189 vCPU-hours."]}}